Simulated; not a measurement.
{"formula": "SrAlO(BO3)", "space_group": "Pccn", "property": "band gap under pressure", "method": {"name": "r²SCAN, from cells of slightly less and more volume with the shape and atoms relaxed, at 0 K", "program": "dft", "known_error": "In our tests of r²SCAN on nine mostly stiff crystals without moments, the gap's dE/d ln V was on average 1.0 eV from the measured one and its dE/dP 7 meV per GPa, though a soft crystal's error per GPa can be many times that."}, "notes": ["The remaining notes are on the crystal's structure and ground state.", "A crystal with this formula and space group has been made, but this one began from another, predicted structure, and needn't have the same arrangement of atoms.", "The gap in r²SCAN is typically 20 to 30% too narrow, by our tests."], "values": {"gap_slope_with_pressure_meV_per_GPa": null, "gap_slope_with_log_volume_eV": null, "least_direct_gap_slope_with_log_volume_eV": null, "hydrostatic_bulk_modulus_GPa": null}, "structure": {"cell": {"a": 8.871, "b": 15.18, "c": 5.716}, "sites": [["Sr", "8e", 0.1148, 0.1483, 0.1064], ["Al", "8e", 0.2411, 0.551, 0.1368], ["B", "8e", 0.0223, 0.6419, 0.8777], ["O", "8e", 0.0787, 0.6154, 0.0925], ["O", "8e", 0.1003, 0.6207, 0.6754], ["O", "8e", 0.1096, 0.1875, 0.635], ["O", "8e", 0.2274, 0.0137, 0.8883]], "relaxed_in": "r²SCAN", "starting_structure": "a calculated one from the Open Quantum Materials Database"}, "ground_state": {"method": "r²SCAN", "program": "dft", "energy_above_hull_meV_per_atom": 1, "band_gap_eV": 5.37, "magnetic_order": "none"}, "notes_on_the_results": {"notes": ["Under pressure the structure rearranges, with atoms moving by up to 0.14 Å, so the numbers that follow may be far off, and don't count as results. With 2% less and more volume (steps of 0.02 in ln V), and the shape and atoms relaxed, the pressure changes by +1.51 and −0.78 GPa, which is a bulk modulus of 57.3 GPa. Each 1% of volume changes a by −0.02%, b by 0.67% and c by 0.35%. The r²SCAN gap changes by +54 meV when squeezed and by −51 meV when stretched, so dE/d ln V is −2.61 eV and dE/dP is 45.6 meV per GPa. The gap stays direct, so the least direct gap has nearly the same slope."]}, "run_times": {"this_property": ["r²SCAN relaxation in a fixed cell, 8 runs (56 atoms, 60 k-points): from 39 s (2 steps) to 2.3 min (5 steps) on 16 vCPUs, summing to 12 min.", "r²SCAN single point with band energies, 3 runs (56 atoms, 12 k-points, bands at 36 k-points): 39 to 44 s each on 16 vCPUs (Intel Xeon), summing to 2.1 min.", "Together these used 3.9 vCPU-hours."]}}